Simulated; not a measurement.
{"formula": "Mn3FeAsP3", "space_group": "Pm", "property": "altermagnetism and spin splitting", "method": {"name": "r²SCAN", "program": "dft", "known_error": "Its classing of a given order agreed with a second analysis for all 137 antiferromagnets in our tests, so it is as sure as the calculated order and structure."}, "notes": ["The remaining notes are on the crystal's structure and ground state.", "r²SCAN puts the magnetic metals Cr, Fe and Co too low in energy beside many of their compounds, so one that has been made can seem unstable, most of all where that element is among its competing phases.", "r²SCAN can give a metal moments that are too large, or that the real one lacks, and can choose the wrong order."], "structure": {"cell": {"a": 5.326, "b": 3.256, "c": 5.945, "beta": 89.77}, "sites": [["Mn", "1a", 0, 0, 0], ["Mn", "1a", 0.4832, 0, 0.0902], ["Mn", "1b", 0.0025, 0.5, 0.617], ["Fe", "1b", 0.4895, 0.5, 0.5058], ["As", "1a", 0.7969, 0, 0.379], ["P", "1a", 0.3038, 0, 0.7237], ["P", "1b", 0.1943, 0.5, 0.2331], ["P", "1b", 0.6869, 0.5, 0.869]], "relaxed_in": "r²SCAN", "starting_structure": "a calculated one, made by putting other elements into a structure from the Materials Project or the Crystallography Open Database and relaxing it with the learned potential PET-OMat"}, "values": {"is_altermagnet": false, "largest_spin_moment_within_a_sphere_μB": 2.52}, "ground_state": {"method": "r²SCAN", "program": "dft", "energy_above_hull_meV_per_atom": 64, "magnetic_order": "antiferromagnetic"}, "notes_on_the_results": {"notes": ["In the calculated order, spins are parallel out to 2.63 Å, and opposed in all of the Fe–Mn3 pairs at 2.67 Å and in none of the Mn1–Mn3 pairs at 2.80 Å. An element's sites are numbered as they come in the structure. The real crystal's pattern can be another.", "It isn't an altermagnet, since a translation takes one spin's atoms to the other's, which makes the two spins' bands the same at every k-point. None of the orders that were searched is one."]}}